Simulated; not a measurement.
{"formula": "Hf2WNi", "space_group": "P4/mmm", "property": "electric field gradients and quadrupole couplings", "method": {"name": "r²SCAN", "program": "our DFT code", "known_error": "In our tests on 74 crystals, 83 quadrupole couplings of various elements lay typically 10% from the measured ones, and within 25% four times in five, though small ones can be far off."}, "notes": ["The gradients are for atoms at rest. Vzz is the tensor's principal value of largest size. A coupling is the size of eQVzz/h, for the isotope's tabulated quadrupole moment Q (Stone, IAEA, INDC(NDS)-0833, 2021).", "Spin–orbit coupling is left out, which can move the gradients at and beside Hf and W. In our tests it moved some heavy elements' by next to nothing, and Bi's in Bi₂Se₃ by over half.", "The gradient at Ni is less sure than the known error says. In our repeats of gradients over 0.3 × 10²¹ V/m² that passed our other checks, our DFT code's and VASP's sizes differed by over a quarter at 17 of 48 sites of Ni and 12 of 44 of Ir, against 4% of all others.", "We haven't compared a gradient at W with measurement, so the known error doesn't cover it."], "caution": "Some of these results are doubtful; see the notes after them.", "values": {"sites": {"Hf": {"Vzz_1e21_V_per_m2": 8.91, "asymmetry": 0.0, "Vzz_axis": "along c", "isotope": "177Hf", "quadrupole_coupling_size_MHz": 726, "highest_NQR_line_MHz": 156}, "W": {"Vzz_1e21_V_per_m2": 21.0, "asymmetry": 0.0}, "Ni": {"Vzz_1e21_V_per_m2": -2.77, "asymmetry": 0.0, "isotope": "61Ni", "quadrupole_coupling_size_MHz": 10.8, "highest_NQR_line_MHz": 5.42}}}, "structure": {"cell": {"a": 3.267, "c": 6.421}, "sites": [["Hf", "2g", 0, 0, 0.2545], ["W", "1c", 0.5, 0.5, 0], ["Ni", "1d", 0.5, 0.5, 0.5]], "relaxed_in": "r²SCAN", "starting_structure": "a calculated one from the Alexandria database"}, "ground_state": {"method": "r²SCAN", "program": "our DFT code", "energy_above_hull_meV_per_atom": 170, "magnetic_order": "none"}, "notes_on_the_results": {"notes": ["At W and Ni, a coarser mesh of k-points may change the gradient by up to a quarter, or by 0.04 × 10²¹ V/m² where it is small."]}, "run_times": {"this_property": ["Our DFT code, r²SCAN single point with electric field gradients (4 atoms, 13,872 k-points): 29 s on 16 vCPUs (Intel Xeon).", "Our DFT code, r²SCAN single point with electric field gradients (4 atoms, 5,776 k-points): 36 s on 4 vCPUs (Intel Xeon).", "Together these used 10 vCPU-minutes."]}}